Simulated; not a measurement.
{"formula": "PdCu", "space_group": "Pm-3m", "property": "core-level shift in X-ray photoemission", "of": {"line": "Cu 2p", "reference": "copper, in space group 225"}, "method": {"name": "r²SCAN without spin–orbit coupling, with a core electron lifted to the Fermi level on one atom in a supercell of 32 atoms, and the valence electrons relaxed (ΔSCF). Our own script subtracts the reference crystal's result", "program": "VASP 6.6.1", "known_error": "In our tests on 43 lines of metals it missed the measured shifts by 0.3 eV on average, and Pd's and Pt's in intermetallics were about 0.6 too high."}, "notes": ["A positive shift is a higher binding energy than the reference's. The initial-state part is from the level's depth in the ground state, and the screening part is positive where the hole is screened less well than in the reference. Satellites, vibrations and surfaces are left out.", "The level's depth is from the crystal's own cell, and the screening part from two runs of the supercell with the same settings, with the hole and without. There the hole's atom is a species of its own, and the others may have softer PAW files.", "The reference was calculated at its measured structure."], "caution": "The crystal's structure or ground state is in some doubt; see the notes after the results.", "structure": {"cell": {"a": 2.98}, "sites": [["Pd", "1a", 0, 0, 0], ["Cu", "1b", 0.5, 0.5, 0.5]], "relaxed_in": "r²SCAN", "starting_structure": "a measured one from the Crystallography Open Database"}, "values": {"binding_energy_from_the_fermi_level_eV": 931.59, "binding_energy_shift_eV": -1.11, "initial_state_part_eV": -1.11, "screening_part_eV": 0.01, "counted_from": "the Fermi level", "reference_counted_from": "the Fermi level"}, "ground_state": {"method": "r²SCAN", "program": "our DFT code", "energy_above_hull_meV_per_atom": 0, "magnetic_order": "none"}, "notes_on_the_results": {"notes": ["The remaining notes are on the crystal's structure and ground state.", "Learned potentials relaxed some other structures of this formula and put them higher, and DFT didn't calculate them, so one may still be lower."]}, "run_times": {"this_property": ["VASP, r²SCAN ground state with its core levels, 2 runs: 18 s (1 atom, 26×26×26 k-mesh) and 25 s (2 atoms, 8,788 k-points) on 16 vCPUs (AMD EPYC).", "VASP, r²SCAN ΔSCF core-level binding energy from a ground state and a core-hole run, 2 runs (4×4×4 k-mesh): 3.9 min (27 atoms) and 5.8 min (32 atoms) on 16 vCPUs (AMD EPYC).", "Together these used 2.8 vCPU-hours.", "Its runs, timed or not, include those on its reference."]}}